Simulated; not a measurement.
{"formula": "YAuSe2", "space_group": "Ama2", "property": "refractive index and optical absorption", "method": {"name": "r²SCAN by independent particles, moved to HSE06's gap, without excitons, local fields, phonons or spin–orbit coupling", "program": "dft", "known_error": "In our tests on 54 crystals with direct gaps over 1.2 eV, it missed the refractive index measured below the gap by 3% on average, while Abbe numbers were about a quarter too high, and absorption near the edge was often only half the measured."}, "notes": ["If p, d or f levels of Au form a band edge, spin–orbit coupling mixes them, which can brighten a weak or forbidden transition, though not one that parity forbids, and can shrink the spread between polarisations.", "The onsets share the error of HSE06's gap. In our tests on 150 semiconductors to which it gave 1 to 4 eV, HSE06 missed the measured gap by 0.3 eV on average, and was up to about 1 eV too narrow in ionic ones.", "Coordinates of k are in the reciprocal axes of the conventional cell.", "The remaining notes are on the crystal's structure and ground state.", "The gap in r²SCAN is typically 20 to 30% too narrow, by our tests."], "caution": "The crystal's structure or ground state is in some doubt; see the notes after the results.", "structure": {"cell": {"a": 7.841, "b": 3.906, "c": 12.491}, "sites": [["Y", "4b", 0.25, 0.0133, 0], ["Au", "4a", 0, 0, 0.1959], ["Se", "4a", 0, 0, 0.4241], ["Se", "4b", 0.25, 0.1046, 0.6847]], "relaxed_in": "r²SCAN", "starting_structure": "a calculated one from the Alexandria database"}, "values": {"refractive_index_at_long_wavelengths": 3.34, "electronic_permittivity": 11.1, "refractive_index_at_589_nm": 3.97, "refractive_index_at_589_nm_by_polarisation": {"along a": 4.44, "along b": 4.03, "along c": 3.47}, "birefringence_at_long_wavelengths": 0.473, "birefringence_at_589_nm": 0.973, "abbe_number": null, "onset_of_direct_absorption_at_1_per_μm_eV": 1.7, "onset_above_band_gap_eV": 0.15, "onset_of_direct_absorption_at_10_per_μm_eV": 1.86, "direct_absorption_at_589_nm_per_μm": 30, "efficiency_of_an_ideal_solar_cell_0.5_μm_thick_by_direct_absorption_percent": 26.4}, "ground_state": {"method": "r²SCAN", "program": "dft", "energy_above_hull_meV_per_atom": 88, "magnetic_order": "none"}, "notes_on_the_results": {"notes": ["Every transition is moved up by 0.33 eV, which makes the least direct gap 1.61 eV, as in HSE06. The band gap in HSE06 is 1.55 eV, and without phonons nothing is absorbed between the two.", "The transition across r²SCAN's least direct gap, at a point near k = (0, 0.09, 1), is weak: its Kane energy 2|p|²/m is 0.04 eV, as a mean over polarisations (0.12 along a, 0.00 along b and 0.00 along c). The first transition at that point whose mean Kane energy is 1 eV or more lies 0.21 eV higher.", "Some polarisation reaches 1 per μm at 1.65 eV, and at 1.79 eV all of them do, a spread of 0.14 eV. By axis, it is first reached at 1.70 eV along a, 1.65 eV along b and 1.79 eV along c.", "Up to 9 eV, the mean ε₂, smoothed by 0.1 eV, has peaks of 10 at 2.1 eV, 15 at 3.0 eV and 11 at 4.1 eV.", "Light of 589 nm lies above the direct gap, so the index there is the real part of a complex one, which we haven't tested and which can change fast with the wavelength. The mean index doesn't rise from 656 nm to 486, where it is 4.64 and 3.94, so it has no Abbe number.", "Sunlight (AM1.5G) offers 27.4 mA/cm² above the band gap of 1.55 eV, of which a film 500 nm thick on a mirror, with no reflection at its front, absorbs 23.0 by direct transitions. With only the radiative loss of a perfect absorber with that gap, a film's efficiency would be 26.4%.", "Spin–orbit coupling, which is left out, narrows the band gap by 0.05 eV, but hardly changes the least direct one.", "The remaining notes are on the crystal's structure and ground state.", "Another structure of this formula, one built by analogy with a form of YAgSe₂, in space group Pnma, lies 32 meV per atom below the crystal."]}, "run_times": {"this_property": ["HSE06 single point with band energies (8 atoms, 96 k-points, bands at 5 k-points): 24 s on 16 vCPUs (AMD EPYC).", "r²SCAN single point with independent-particle optics (8 atoms, 96 k-points, 108 bands, k·p interpolation between the k-points): 1.9 min on 4 vCPUs (Intel Xeon).", "r²SCAN single point with independent-particle optics (8 atoms, 96 k-points, 1 k-point for the optics, 23 empty bands): 46 s on 4 vCPUs (Intel Xeon).", "Together these used 17 vCPU-minutes."]}}